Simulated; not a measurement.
{"formula": "Fe2(SeO3)3", "space_group": "P6_3/m", "property": "magnetic ordering temperature, exchange couplings and magnons", "method": {"name": "r²SCAN+U (U = 2.5 eV on Fe) fit to collinear orders' energies, with a classical Monte Carlo", "program": "The DFT code and UppASD 6.0.2", "known_error": "On oxides and fluorides with a U it was mostly too low, and came within a quarter of the measured ordering temperature for 7 of 9 in our first test but only 1 of 11 in a second, where it gave 0.1 to 2 times the measured one, and it was far too high for a ferromagnetic iodide."}, "notes": ["These values belong to the calculated collinear order, which may well not be the real one, and another order would have others.", "The couplings are from the energies of collinear orders, with the relaxed crystal held. 11 runs were made, in cells of up to 56 atoms. The k-meshes have 18 to 27 points.", "The model leaves out anisotropy, which can hold a collinear order against a small gain.", "The Curie–Weiss temperature is much rougher than an ordering temperature, and can have the wrong sign where couplings compete.", "A coupling's neighbours are the number of such pairs that an atom of its first site has, on average.", "With the same couplings, quantum spins S would have mean-field and Curie–Weiss temperatures (S + 1)/S times as large as these classical ones.", "With a U the couplings and magnons may still be too strong. Classical spins order too low, which can hide that in the temperature.", "The remaining notes are on the crystal's structure and ground state.", "In our tests on oxides, the gap in r²SCAN with a U missed measured ones by 0.5 eV on average, and was about as often too wide as too narrow.", "r²SCAN+U can choose the wrong magnetic order, or give one to a crystal that really has none."], "caution": "Some of these results are doubtful; see the notes after them.", "values": {"neel_temperature_K": null, "mean_field_temperature_K": null, "curie_weiss_temperature_K": -108, "model_keeps_the_order": false, "magnon_bandwidth_meV": null, "mean_spins_with_what_they_induce_μB": {"Fe": 5.0}, "chief_couplings": [{"pair": "Fe–Fe", "distance_Å": 3.0, "neighbours": 1, "spins": "opposed", "J_meV": 2.0}, {"pair": "Fe–Fe", "distance_Å": 4.37, "neighbours": 1, "spins": "opposed", "J_meV": -18.2}, {"pair": "Fe–Fe", "distance_Å": 4.64, "neighbours": 3, "spins": "parallel", "J_meV": -1.0}, {"pair": "Fe–Fe", "distance_Å": 5.88, "neighbours": 6, "spins": "opposed", "J_meV": -1.5}]}, "structure": {"cell": {"a": 7.942, "c": 7.371}, "sites": [["Fe", "4f", "1/3", "2/3", 0.0467], ["Se", "6h", 0.3056, 0.0331, 0.25], ["O", "6h", 0.1203, 0.5221, 0.25], ["O", "12i", 0.1781, 0.7599, 0.5706]], "relaxed_in": "r²SCAN+U (U = 2.5 eV on Fe)", "starting_structure": "a measured one from the Crystallography Open Database"}, "ground_state": {"method": "r²SCAN+U", "program": "dft", "energy_above_hull_meV_per_atom": 0, "magnetic_order": "antiferromagnetic"}, "notes_on_the_results": {"notes": ["They are fitted to E = −Σ J e·e over pairs of unit vectors, so a positive J favours parallel spins. There are 5 couplings, out to 7.4 Å, which take in those of longer bonds. Of the couplings, 1 is too small to tell from none, and taken as none. The fit misses the energies by 0.04 meV per spin, where those energies span 25 meV per spin.", "All of one atom's couplings add up to: Fe +22.1 meV. In such a sum each counts as positive where it favours this order. In the model, parallel spins lie 25 meV per spin above this order, with the structure held.", "Cooled in UppASD, the model ends in a spiral or canted state, 0.39 meV per spin below this order. That gain is 3.4% of the cooled state's energy. In that state the Fe–Fe pairs at 3.00 Å that are opposed in this order have a mean cosine of +0.25, and the Fe–Fe pairs at 5.88 Å that are opposed in this order have a mean cosine of −0.71.", "In a classical Monte Carlo (UppASD) the cooled state orders at 19 K, against 88 K in mean field. Since that state isn't the collinear order that was calculated, neither of its temperatures is given as a value."]}, "run_times": {"this_property": ["r²SCAN+U single point, 4 runs (28 atoms, 3×3×3 k-mesh, spin-polarised): 20 to 26 s each on 4 vCPUs (AMD EPYC), summing to 92 s.", "r²SCAN+U single point, 7 runs (56 atoms, 18 k-points, spin-polarised): 14 to 22 s each on 16 vCPUs (AMD EPYC), summing to 2.1 min.", "UppASD, classical Heisenberg Monte Carlo temperature scan with the model's ground state (4 spins and 22 couplings per cell, supercells of some thousands of spins): 25 s on 16 vCPUs (AMD EPYC).", "Together these used 46 vCPU-minutes."]}}